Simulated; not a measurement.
{"formula": "Na2MnScS4", "space_group": "P2/m", "property": "band gap", "method": {"name": "HSE06, without phonons or spin–orbit coupling", "program": "dft", "known_error": "In our tests HSE06 and r²SCAN disagreed on which magnets are half-metals, as on Co₂MnSi and Co₂FeSi, and we have no test of one spin's gap against measurement."}, "notes": ["HSE06 exaggerates a metal's splitting of the spins, and can make a half-metal of one that really has no such gap, or no moments.", "The calculation keeps the crystal's symmetry, so it could miss a gap that needs orbitals or charges to order, or atoms to pair.", "The remaining notes are on the crystal's structure and ground state.", "Without a U, r²SCAN can turn an insulating sulfide or selenide with moments into a metal, as r²SCAN did GaV₄S₈ in our tests, though most such metals had no gap in HSE06 either.", "r²SCAN can give a metal moments that are too large, or that the real one lacks, and can choose the wrong order."], "values": {"band_gap_eV": 0.0, "gap_of_one_spin_eV": 2.83}, "structure": {"cell": {"a": 6.318, "b": 3.725, "c": 6.878, "beta": 107.48}, "sites": [["Na", "1a", 0, 0, 0], ["Na", "1e", 0.5, 0.5, 0], ["Mn", "1f", 0, 0.5, 0.5], ["Sc", "1g", 0.5, 0, 0.5], ["S", "2m", 0.2331, 0, 0.7135], ["S", "2n", 0.2485, 0.5, 0.2896]], "relaxed_in": "r²SCAN", "starting_structure": "a calculated one from the Alexandria database"}, "ground_state": {"method": "r²SCAN", "program": "dft", "energy_above_hull_meV_per_atom": 33, "band_gap_eV": 0.0, "magnetic_order": "ferromagnetic"}, "notes_on_the_results": {"notes": ["The valence and conduction bands overlap, by at least 0.40 eV.", "It is a half-metal in HSE06: the minority spin has a gap of 2.83 eV, with the Fermi level about 0.9 eV above the gap's lower edge.", "In r²SCAN it is a half-metal too."]}, "run_times": {"this_property": ["HSE06 single point with band energies, 2 runs (8 atoms, 96 k-points, bands at 13 k-points, spin-polarised): 44 to 46 s each on 16 vCPUs (Intel Xeon).", "PBEsol+U single point, 2 runs (8 atoms, 16 k-points, spin-polarised): 7 s each on 4 vCPUs (Intel Xeon).", "PBEsol+U search for the lowest filling of the orbitals (8 atoms, 16 k-points, spin-polarised, light settings): 7 s on 4 vCPUs (Intel Xeon).", "Together these used 25 vCPU-minutes."]}}